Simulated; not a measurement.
{"formula": "Zr3N4", "space_group": "Fd-3m", "property": "refractive index and optical absorption", "method": {"name": "r²SCAN by independent particles, moved to HSE06's gap, without excitons, local fields, phonons or spin–orbit coupling", "program": "dft", "known_error": "In our tests on 54 crystals with direct gaps over 1.2 eV, it missed the refractive index measured below the gap by 3% on average, while Abbe numbers were about a quarter too high, and absorption near the edge was often only half the measured."}, "notes": ["The onsets share the error of HSE06's gap. In our tests on 150 semiconductors to which it gave 1 to 4 eV, HSE06 missed the measured gap by 0.3 eV on average, and was up to about 1 eV too narrow in ionic ones."], "caution": "Some of these results are doubtful; see the notes after them.", "values": {"refractive_index_at_long_wavelengths": 2.84, "electronic_permittivity": 8.05, "refractive_index_at_589_nm": 3.28, "abbe_number": null, "onset_of_direct_absorption_at_1_per_μm_eV": 2.12, "onset_above_band_gap_eV": 0.53, "onset_of_direct_absorption_at_10_per_μm_eV": 2.34, "direct_absorption_at_589_nm_per_μm": 0.92, "efficiency_of_an_ideal_solar_cell_0.5_μm_thick_by_direct_absorption_percent": 16.6}, "measured": ["Measured on Zr3N4 (phase not stated): refractive index 3.2."], "structure": {"origin_choice": 2, "cell": {"a": 9.138}, "sites": [["Zr", "8a", 0.125, 0.125, 0.125], ["Zr", "16d", 0.5, 0.5, 0.5], ["N", "32e", 0.2579, 0.2579, 0.2579]], "relaxed_in": "r²SCAN", "starting_structure": "a calculated one from the Materials Project"}, "ground_state": {"method": "r²SCAN", "program": "dft", "energy_above_hull_meV_per_atom": 43, "magnetic_order": "none"}, "notes_on_the_results": {"notes": ["Every transition is moved up by 0.63 eV, which makes the least direct gap 1.78 eV, as in HSE06. The band gap in HSE06 is 1.59 eV, and without phonons nothing is absorbed between the two.", "The transition across r²SCAN's least direct gap, at Γ, is weak: its Kane energy 2|p|²/m is 0.15 eV, as a mean over polarisations. Several states lie at each end, and the Kane energy is summed over those at one end. The first transition at that point whose mean Kane energy is 1 eV or more lies 0.51 eV higher.", "Direct absorption that is under 1 per μm, but can still matter in a thick piece, begins at the least direct gap of 1.78 eV.", "Up to 9 eV, the mean ε₂, smoothed, has peaks of 7.8 at 4.7 eV, 9.5 at 5.4 eV, 9.7 at 6.9 eV and 9.4 at 7.8 eV.", "Light of 589 nm lies above the direct gap, so the index there is the real part of a complex one, which we haven't tested and which can change fast with the wavelength. The index rises by 0.1381 from 656 to 486 nm, for an Abbe number of 16.5, which doesn't count, since the crystal absorbs at or near those wavelengths.", "Sunlight (AM1.5G) offers 26.0 mA/cm² above the band gap of 1.59 eV, of which a film 500 nm thick on a mirror, with no reflection at its front, absorbs 14.2 by direct transitions. With only the radiative loss of a perfect absorber with that gap, a film's efficiency would be 16.6%.", "The remaining notes are on the crystal's structure and ground state.", "The crystal lies 43 meV per atom above another structure of this formula, one from the Materials Project in space group Pnma.", "At its size, the gap in r²SCAN is typically 20 to 40% too narrow, by our tests, and can be under half the real one."]}, "run_times": {"this_property": ["HSE06 single point with band energies (14 atoms, 5×5×5 k-mesh, bands at 2 k-points): 32 s on 16 vCPUs (AMD EPYC).", "r²SCAN single point with independent-particle optics, 2 runs (14 atoms, 6×6×6 k-mesh): 10 s (1 k-point for the optics, 49 empty bands) and 61 s (72 empty bands) on 4 vCPUs (AMD EPYC).", "Together these used 13 vCPU-minutes."]}}